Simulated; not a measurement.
{"step": "cyclo[CH2CHCHCHCHCH]* → C6H6* + H*", "abbreviations": {"C6H6": "benzene, C6H6"}, "face": "Ru(0001)", "about": "Part of a network of reactions for the thermal atomic layer deposition of Ru on itself. The slab was cut from the crystal at rev-vdW-DF2's lattice (a = 2.711, c = 4.276 Å), and is 6.4 Å thick, with its lowest 50% of atoms held. In rev-vdW-DF2's tests of this slab with Cl, CO and an adatom, a finer k-mesh than the energies' moved an energy of adsorption by up to 0.01 eV (0.5%), a wider cell (where the site was the same) by 0.01 eV (0.6%), and more held layers by 0.07 eV (3.3%), where the percentages are of those energies' mean size.", "method": "Plane-wave PAW DFT in our DFT code. rev-vdW-DF2 made the structures and vibrations, from starts that learned potentials proposed, and r²SCAN+rVV10, optB88-vdW and RPBE are single points on those structures. optB88-vdW is close kin to rev-vdW-DF2, so their agreement shows little, and RPBE has no dispersion, so it binds large fragments too weakly. A star marks what is adsorbed. Each fragment is alone in its cell on a clean face, where a film that grows is crowded and rough. Energies are electronic, with no zero-point energy unless they say so. The slab is Ru64, with its lowest 32 atoms held, in a cell of 1.02 nm² by 22.5 Å, with a dipole correction. Its k-mesh is 2×2 shifted for structures and 3×3 shifted for energies, which are extrapolated from a Gaussian smearing of 0.2 eV. Each energy had a search for lower electronic states. rev-vdW-DF2's also tested for a magnet, and the other methods have spin only where it found one. Wavenumbers are with the slab held still, so by the reduced mass the stretch of a bond to one of its atoms is too low, by up to about half where that atom is much the lighter. Reactants and products are each at their lowest found, and apart, from runs that aren't among those timed here. Atoms count as bonded within 1.22 times the sum of their covalent radii plus 0.1 Å, and hollows of different stacking aren't told apart.", "search": "The learned potential PET-MAD began 18 scans and 40 guesses with the bonds half made, and refined the lowest, which it also tried at 24 other places. DFT tried 2 of the lowest paths, and a lower one may exist. Moves between sites and conformers are taken to be faster than the step. One calculator jumped between all these structures, which is the likely cause of any warning on its trajectory's energy.", "known_errors": ["Against 15 barriers of small molecules on Ru, Rh, Ir and NiAl, derived from measurements (three are those of functionals that match molecular beams, one of them RPBE), the mean absolute error was 0.41 eV (46% of the mean size) in rev-vdW-DF2, 0.50 (55%) in r²SCAN+rVV10, 0.35 (39%) in optB88-vdW and 0.16 (18%) in RPBE. On average rev-vdW-DF2 put the 7 from the gas 0.56 eV (77%) too low, the 5 splittings on the surface 0.29 eV (31%) too low and the 3 recombinations 0.28 eV (22%) too high. In rev-vdW-DF2, 29 differences between them of over 0.2 eV (0.87 on average) were 58% off, and 86% had the right sign. So rev-vdW-DF2 missed our pass mark (0.2 eV and 25%, with differences under 50% off and 85% right in sign). RPBE met it. Trends between faces are barely tested. No measured case had a halogen, a precursor or a large ligand, or was on Mo or a silicide.", "A random 162 steps were searched again on PET-MAD alone, about three times as hard and from another seed. In rev-vdW-DF2 its top was over 0.1 eV lower (about 14% of a typical barrier) in 24, and that much higher in 11. Only 10 of the lower ones were converged saddles that lead to the products, and those were at most 0.5 eV lower.", "As a test of the program alone, VASP made r²SCAN+rVV10 single points on the same structures for 1099 steps of smaller fragments without spin. Its barriers differed from our DFT code's by a mean 0.004 eV (0.6% of their mean size), and by at most 0.03."], "outcome": "The top is a saddle that was converged on DFT's forces, with a negative curvature along its mode. DFT relaxations from its two sides gave the structures before and after it. Those could stop at 0.05 eV/Å, so either may be a shelf and no true minimum.", "top_above_the_reactants_eV": {"rev-vdW-DF2": 0.47, "r²SCAN+rVV10": 0.51, "optB88-vdW": 0.53, "RPBE": 0.55, "range": "0.08 eV, 16% of their mean size (0.06 eV without RPBE)"}, "reaction_energy_eV": {"rev-vdW-DF2": -0.62, "r²SCAN+rVV10": -0.7, "optB88-vdW": -0.53, "RPBE": -0.48, "range": "0.22 eV, 38% of their mean size (0.17 eV without RPBE)", "signs": "agree"}, "rates": {"about": "By transition-state theory, at kT/h over the highest in free energy of the top and the two sides, with no tunnelling, diffusion or count of equivalent paths. Where two fragments meet, a constant is per site, and is to be multiplied by both coverages. The adsorbate's atoms vibrate harmonically on a rigid slab, with imaginary modes and those under 50 cm⁻¹ raised to that, which understates the entropy of what is loosely bound.", "°C": [200, 300, 400], "forward": {"rev-vdW-DF2_zero_point_change_to_the_top_eV": -0.14, "rev-vdW-DF2_prefactor_over_the_top_at_300_°C_per_s": "1.1e+13", "log10_rate_constant_per_s": {"rev-vdW-DF2": [9.4, 10.1, 10.6], "r²SCAN+rVV10": [9.0, 9.8, 10.3], "optB88-vdW": [8.7, 9.5, 10.1], "RPBE": [8.5, 9.4, 10.0], "range": [0.9, 0.7, 0.6], "range_without_RPBE": [0.7, 0.6, 0.5]}}, "backward": {"rev-vdW-DF2_zero_point_change_to_the_top_eV": 0.0, "rev-vdW-DF2_prefactor_over_the_top_at_300_°C_per_s": "4.7e+12", "log10_rate_constant_per_s": {"rev-vdW-DF2": [1.0, 3.1, 4.5], "r²SCAN+rVV10": [-0.3, 2.0, 3.6], "optB88-vdW": [1.3, 3.3, 4.8], "RPBE": [1.6, 3.6, 4.9], "range": [1.9, 1.6, 1.3], "range_without_RPBE": [1.6, 1.3, 1.2]}}}, "in_rev-vdW-DF2": {"apart": {"cyclo[CH2CHCHCHCHCH]*": "C to 1 Ru (×5)", "C6H6*": "C to 1 Ru (×3)", "H*": "H to 3 Ru"}, "along_the_path": {"before": {"eV_against_the_top_on_the_structures_mesh": -0.47, "parting_C7–H8_Å": 1.11, "bonded": "C to 1 Ru (×5)"}, "top": {"eV_against_the_top_on_the_structures_mesh": 0.0, "parting_C7–H8_Å": 1.6, "bonded": "C to 1 Ru (×6); H to 1 Ru"}, "after": {"eV_against_the_top_on_the_structures_mesh": -1.0, "parting_C7–H8_Å": 3.47, "bonded": "C to 1 Ru (×3); H to 3 Ru"}}, "at_the_top": {"bonds_to_the_slab_Å": {"C1–Ru(s)": [2.2], "C3–Ru(s)": [2.29], "C5–Ru(s)": [2.2], "C7–Ru(s)": [2.44], "H8–Ru(s)": [1.65], "C10–Ru(s)": [2.2], "C12–Ru(s)": [2.29]}, "own_bonds_Å": {"C1–C3": 1.46, "C3–C5": 1.44, "C5–C7": 1.48, "C7–C10": 1.48, "C1–C12": 1.46, "C10–C12": 1.44}, "bader_charge_e": -0.39, "bader_charges_e": {"C1": -0.1, "C3": -0.11, "C5": -0.11, "C7": -0.05, "C10": -0.11, "C12": -0.11}, "work_function_eV": {"clean": 5.3, "with_it": 4.27}, "d_band_centre_of_the_bonded_atoms_when_clean_eV": -1.46, "largest_move_of_a_slab_atom_Å": 0.08, "wavenumbers_cm-1": "926i 74 108 120 280 295 336 357 454 480 539 540 616 750 802 804 826 856 897 907 914 968 1065 1073 1117 1124 1274 1295 1347 1358 1366 1402 1924 2923 3002 3006 3028 3034 3035", "structure_Å": "C1 0.00 0.00 2.14; H2 0.82 -0.47 2.70; C3 -0.05 1.45 2.14; H4 0.85 1.99 2.45; C5 -1.29 2.19 2.17; H6 -1.25 3.21 2.55; C7 -2.59 1.49 2.29; H8 -3.86 2.23 1.67; H9 -3.16 1.83 3.18; C10 -2.54 0.02 2.17; H11 -3.41 -0.53 2.55; C12 -1.29 -0.68 2.14; H13 -1.29 -1.73 2.45; Ru(s) 0.57 -0.33 0.05; Ru(s) -0.74 2.06 0.04; Ru(s) -3.47 2.00 0.08; Ru(s) -2.16 -0.39 0.04"}}, "run_times": ["a search for a fragment's poses with the learned potential PET-MAD (77 atoms): 193 s on 16 vCPUs (AMD EPYC).", "a search for a step's saddles with the learned potential PET-MAD (77 atoms): 560 s on 16 vCPUs (AMD EPYC).", "rev-vdW-DF2 search for a saddle and its ends in our DFT code, with the learned potential PET-MAD choosing the steps (77 atoms): 459 s on 16 vCPUs (AMD EPYC).", "rev-vdW-DF2 relaxation of a slab in our DFT code (64 atoms): 29 s on 16 vCPUs (AMD EPYC).", "rev-vdW-DF2 single point on a slab in our DFT code, with a search for lower electronic states, 3 runs (64 to 77 atoms): 16 to 310 s each on 16 vCPUs (AMD EPYC).", "r²SCAN+rVV10 single point on a slab in our DFT code, with a search for lower electronic states, 2 runs (64 to 77 atoms): 110 to 130 s each on 16 vCPUs (AMD EPYC).", "optB88-vdW single point on a slab in our DFT code, with a search for lower electronic states, 2 runs (64 to 77 atoms): 32 to 40 s each on 16 vCPUs (AMD EPYC).", "RPBE single point on a slab in our DFT code, with a search for lower electronic states, 2 runs (64 to 77 atoms): 24 to 30 s each on 16 vCPUs (AMD EPYC).", "rev-vdW-DF2 force constants of an adsorbate by finite differences in our DFT code, 3 runs (77 atoms): 263 to 338 s each on 16 vCPUs (AMD EPYC)."]}